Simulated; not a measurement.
{"formula": "Cr5SnSe8", "space_group": "Cm", "property": "Mössbauer parameters", "of": {"nucleus": "119Sn"}, "method": {"name": "r²SCAN", "program": "dft", "known_error": "In our tests its isomer shifts missed 27 measured ones by 0.12 mm/s on average, and its splittings were typically a quarter off, and too large for tin(II)."}, "notes": ["The parameters are for atoms at rest. Velocities are for the γ ray of 23.87 keV. The splitting has the sign of eQVzz, for the excited level's tabulated quadrupole moment Q of −132 mb (Stone, IAEA, INDC(NDS)-0833, 2021).", "The hyperfine field rests on the calculated magnetic order, leaves out its orbital and dipolar parts, and isn't given as a value. At Sb in Pd₂MnSb it was 15% too large (Phys. Rev. C 13, OSTI 7362589).", "The isomer shift is against CaSnO₃ or SnO₂, from the density at the nucleus by a straight line that is fitted to the measured shifts of 27 sites. How well it ranks similar crystals hasn't been tested.", "Spin–orbit coupling is left out, which can move the gradients at and beside Sn. In our tests it moved some heavy elements' by next to nothing, and Bi's in Bi₂Se₃ by over half.", "The gradients are those of the magnetic state, whose order, uneven filling of the orbitals or slight distortion can give a site a gradient or an asymmetry that the structure's symmetry forbids.", "The remaining notes are on the crystal's structure and ground state.", "Without a U, r²SCAN can turn an insulating sulfide or selenide with moments into a metal, as r²SCAN did GaV₄S₈ in our tests, though most such metals had no gap in HSE06 either.", "r²SCAN can give a metal moments that are too large, or that the real one lacks, and can choose the wrong order.", "r²SCAN's large moments on Cr made several metals' volumes over 5% too large in our tests."], "structure": {"cell": {"a": 19.236, "b": 3.659, "c": 9.041, "beta": 104.85}, "sites": [["Cr", "2a", 0, 0, 0], ["Cr", "2a", 0.0482, 0, 0.3552], ["Cr", "2a", 0.34, 0, 0.0272], ["Cr", "2a", 0.639, 0, 0.6993], ["Cr", "2a", 0.6864, 0, 0.0591], ["Sn", "2a", 0.8901, 0, 0.4828], ["Se", "2a", 0.1068, 0, 0.8807], ["Se", "2a", 0.1685, 0, 0.5385], ["Se", "2a", 0.2598, 0, 0.2117], ["Se", "2a", 0.425, 0, 0.8504], ["Se", "2a", 0.5102, 0, 0.5246], ["Se", "2a", 0.5802, 0, 0.1856], ["Se", "2a", 0.7656, 0, 0.8765], ["Se", "2a", 0.9148, 0, 0.1857]], "relaxed_in": "r²SCAN", "starting_structure": "a calculated one from the Alexandria database"}, "values": {"sites": {"Sn": {"isomer_shift_mm_per_s": 3.56, "quadrupole_splitting_mm_per_s": -0.4, "Vzz_1e21_V_per_m2": 4.72, "asymmetry": 0.24, "Vzz_axis": "at 64° to its shortest bond (to Se)", "contact_hyperfine_field_T": null}}}, "ground_state": {"method": "r²SCAN", "program": "dft", "energy_above_hull_meV_per_atom": 45, "magnetic_order": "ferromagnetic"}, "notes_on_the_results": {"notes": ["At Sn the calculation gives a contact hyperfine field of −17.3 T, counted as positive along the crystal's net spin moment.", "By Löwdin's projections, Sn's valence shell holds 1.87 s and 1.67 p electrons, of which the p orbital along the axis of Vzz holds 0.52 electrons, and the two across it 0.57 each on average. These counts move charge from anions to cations, so they compare only between sites with like neighbours, and to about 0.03 electron. In our tests an imbalance of under 0.2 electron followed the gradient poorly. In a few test crystals an s electron was worth about +3.6 mm/s of shift, and a p electron −0.4."]}, "run_times": {"this_property": ["r²SCAN single point with electric field gradients, 2 runs (14 atoms, spin-polarised): 2.6 min (360 k-points) and 4.5 min (648 k-points) on 16 vCPUs (AMD EPYC).", "r²SCAN single point (14 atoms, 392 k-points, spin-polarised): 3.5 min on 16 vCPUs (AMD EPYC).", "Together these used 2.8 vCPU-hours."]}}